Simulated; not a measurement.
{"formula": "FePd8", "space_group": "I4/mmm", "property": "electric field gradients and quadrupole couplings", "method": {"name": "r²SCAN", "program": "our DFT code", "known_error": "In our tests on 74 crystals, none a known magnet or with a U, 83 quadrupole couplings lay typically 10% from the measured ones, but small ones can be far off, and in four salts with nearly degenerate d orbitals Fe's Mössbauer splittings were mostly 1.6 to 3 times too large."}, "notes": ["The gradients are for atoms at rest. Vzz is the tensor's principal value of largest size. A coupling is the size of eQVzz/h, for the isotope's tabulated quadrupole moment Q (Stone, IAEA, INDC(NDS)-0833, 2021). A site's number counts its element's sites in the structure's order.", "The gradients are those of the magnetic state, whose order, uneven filling of the orbitals or slight distortion can give a site a gradient or an asymmetry that the structure's symmetry forbids. Where it makes a site's atoms differ, the largest is given. An NQR line leaves out the hyperfine field of that order, which would split it.", "The remaining notes are on the crystal's structure and ground state.", "r²SCAN can give a metal moments that are too large, or that the real one lacks, and can choose the wrong order."], "caution": "Some of these results are doubtful; see the notes after them.", "values": {"sites": {"Fe": {"Vzz_1e21_V_per_m2": 0.06, "asymmetry": 0.0}, "Pd1": {"Vzz_1e21_V_per_m2": -0.66, "asymmetry": 0.42, "Vzz_axis": "at right angles to c", "isotope": "105Pd", "quadrupole_coupling_size_MHz": 10.6, "highest_NQR_line_MHz": 3.08}, "Pd2": {"Vzz_1e21_V_per_m2": 0.47, "asymmetry": 0.89, "Vzz_axis": "at right angles to c (along its bonds to Fe and Pd)", "isotope": "105Pd", "quadrupole_coupling_size_MHz": 7.49, "highest_NQR_line_MHz": 2.02}}}, "structure": {"cell": {"a": 8.248, "c": 3.885}, "sites": [["Fe", "2a", 0, 0, 0], ["Pd", "8h", 0.337, 0.337, 0], ["Pd", "8i", 0.3293, 0, 0]], "relaxed_in": "r²SCAN", "starting_structure": "a calculated one from the Open Quantum Materials Database"}, "ground_state": {"method": "r²SCAN", "program": "our DFT code", "energy_above_hull_meV_per_atom": 0, "magnetic_order": "ferromagnetic"}, "notes_on_the_results": {"notes": ["At Pd1, a coarser mesh of k-points changes the gradient by 12%.", "At Pd2, a coarser mesh of k-points changes the gradient by 7%.", "By Löwdin's projections, Pd1's d orbitals hold 9.31 electrons, and dxy + dx²−y² − (dxz + dyz)/2 − dz² is +0.04, with z along the axis of Vzz; Pd2's d orbitals hold 9.31 electrons, and dxy + dx²−y² − (dxz + dyz)/2 − dz² is −0.03, with z along the axis of Vzz. These counts move charge from anions to cations, so they compare only between sites with like neighbours, and to about 0.03 electron. A positive imbalance makes Vzz more positive, but uneven p orbitals, which aren't counted, often outweigh it.", "The gradient at Pd1 and Pd2 is what is left of large parts that cancel. In our repeats of gradients over 0.3 × 10²¹ V/m² that passed our other checks, our DFT code's and VASP's sizes differed by over a quarter at 3 of 36 sites of Pd and 12 of 55 of Pt.", "At Fe, a coarser mesh of k-points may change the gradient by up to a quarter, or by 0.04 × 10²¹ V/m² where it is small.", "Where the asymmetry is near 1, Vzz's sign and axis say little."]}, "run_times": {"this_property": ["Our DFT code, r²SCAN single point with electric field gradients, 2 runs (9 atoms, spin-polarised): 54 s (1,536 k-points) and 85 s (3,000 k-points) on 16 vCPUs (AMD EPYC).", "Our DFT code, r²SCAN single point (9 atoms, 648 k-points, spin-polarised): 93 s on 4 vCPUs (AMD EPYC).", "Together these used 43 vCPU-minutes."]}}